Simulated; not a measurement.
{"formula": "Cs6Au2I2Br", "space_group": "C2/m", "property": "relaxed structure and formation energy", "method": {"name": "r²SCAN+rVV10", "program": "our DFT code"}, "notes": ["The values with spin–orbit coupling rest on a further run, with no atom moved and the spins started along c. All the others leave it out. In our tests on six compounds, our DFT code and VASP differed by 0.01 eV per atom on average in the coupling's effect on the formation energy.", "The hull is built from a list of measured and predicted phases of these elements, in the same method. Most of those were relaxed by a learned potential and then loosely by DFT, which in a few left the potential's cell as it was.", "In our tests the cohesive energies of 22 transition metals missed by 0.4 eV per atom on average, and a compound carries its elements' errors in proportion.", "A label such as Cs1 counts that element's sites, in the structure's order.", "The formation energy is relative to bcc Cs, fcc Au, solid I₂ and solid Br₂.", "Our list of phases has no other structure of this formula, so none was compared.", "r²SCAN+rVV10 can give a metal moments that are too large, or that the real one lacks, and can choose the wrong order."], "caution": "Some of these results are doubtful; see the notes after them.", "structure": {"cell": {"a": 9.137, "b": 15.659, "c": 9.005, "beta": 109.54}, "sites": [["Cs", "4i", 0.2607, 0, 0.7711], ["Cs", "8j", 0.2469, 0.1652, 0.2334], ["Au", "4g", 0, 0.3299, 0], ["I", "4h", 0, 0.1649, 0.5], ["Br", "2a", 0, 0, 0]], "relaxed_in": "r²SCAN+rVV10", "before_relaxation": {"source": "a calculated one from the Alexandria database", "space_group": "C2/m", "cell": {"a": 9.34, "b": 16.023, "c": 9.358, "beta": 109.42}, "sites": [["Cs", "4i", 0.2527, 0, 0.7688], ["Cs", "8j", 0.2422, 0.1677, 0.2333], ["Au", "4g", 0, 0.3336, 0], ["I", "4h", 0, 0.1659, 0.5], ["Br", "2a", 0, 0, 0]]}}, "values": {"formation_energy_eV_per_atom": -1.07, "energy_above_hull_meV_per_atom": 82, "cohesive_energy_eV_per_atom": 2.59, "band_gap_eV": 0.0, "states_at_fermi_level_per_eV_per_atom": 0.05, "unenhanced_sommerfeld_coefficient_mJ_per_K2_per_mol_of_atoms": 0.11, "density_g_per_cm3": 4.17, "volume_Å3_per_atom": 55.19, "magnetic_order": "ferromagnetic", "kind_of_order_is_decided_in_this_method": true, "net_moment_μB_per_formula_unit": 0.99, "formation_energy_with_spin_orbit_eV_per_atom": -1.042, "band_gap_with_spin_orbit_eV": 0.0, "states_at_fermi_level_with_spin_orbit_per_eV_per_atom": 0.07, "dimensions_of_bonding": 3, "is_polar": false, "nearest_neighbours_Å": {"Cs–Au": 3.6, "Cs–Br": 3.61, "Cs–I": 3.8}, "neighbours": {"Cs1": "2 Au at 3.62 Å, 1 Br at 3.63 Å and 2 I at 3.80 Å", "Cs2": "2 Au at 3.60 and 3.61 Å, 1 Br at 3.61 Å and 2 I at 3.80 and 3.81 Å", "Au": "6 Cs (2 at 3.60, 2 at 3.61 and 2 at 3.62 Å) [octahedron, angles 85 to 94°]", "I": "6 Cs (4 at 3.80 and 2 at 3.81 Å) [ICs₆ octahedron, angles 87 to 94°]", "Br": "6 Cs (4 at 3.61 and 2 at 3.63 Å) [BrCs₆ octahedron, angles 86 to 94°]"}, "lowest_mixture_of_other_formulas": [{"formula": "CsI", "space_group": "Pm-3m", "share_of_atoms": 0.364, "formation_energy_eV_per_atom": -1.802, "structure_is_from": "the Materials Project"}, {"formula": "Cs5Au3", "space_group": "P4/ncc", "share_of_atoms": 0.291, "formation_energy_eV_per_atom": -0.253, "structure_is_from": "Alexandria"}, {"formula": "CsBr", "space_group": "Pm-3m", "share_of_atoms": 0.182, "formation_energy_eV_per_atom": -2.06, "structure_is_from": "the Materials Project"}, {"formula": "Cs5Au4", "space_group": "Pnma", "share_of_atoms": 0.164, "formation_energy_eV_per_atom": -0.295, "structure_is_by_analogy": true}], "energy_above_that_mixture_meV_per_atom": 82}, "notes_on_the_results": {"notes": ["DFT reaches this structure both by itself and after a learned potential has taken the relaxation's first steps. No distortion of lower symmetry was looked for, except any that an order of spins or orbitals brings, so the crystal may be unstable against one.", "The states at the Fermi level are averaged over about 0.1 eV. Its bands overlap so little that this average may be what gives it most of them, so they and the Sommerfeld coefficient are only rough.", "Any gap is under 0.05 eV, as the valence and conduction bands touch or nearly do. They are at most 0.03 eV apart.", "With spin–orbit coupling it has no gap, as the valence and conduction bands, of both spins together, touch.", "Its bands, in r²SCAN+rVV10, touch or overlap only slightly, and that functional can close a real gap."], "on_the_method": {"known_error": "On compounds with a large volume per atom in our tests, it missed measured formation enthalpies by 0.06 eV per atom and volumes by 1.7% on average. Its competing phases and elements may have used any of our builds. Put on one zero, their energies agreed within 0.13 meV per atom in nine of ten, but about one magnetic run in fifty ended in another state."}}, "run_times": {"relaxation_and_ground_state": ["The learned potential PET-MAD, first guess at the structure, which DFT may not use (11 atoms): 13 s on 4 vCPUs (Intel Xeon).", "Our DFT code, r²SCAN+rVV10 single point, 10 runs: from 10 s to 44 s (both of those: 11 atoms, 4×4×4 k-mesh, spin-polarised, light settings) on 16 vCPUs (Intel Xeon), summing to 3.5 min.", "Our DFT code, r²SCAN+rVV10 single point (11 atoms, 16 k-points, spin-polarised): 22 s on 4 vCPUs (Intel Xeon).", "Our DFT code, r²SCAN+rVV10 relaxation, 6 runs (11 atoms): from 12 s (4×4×4 k-mesh, 5 steps) to 75 s (80 k-points, spin-polarised, 7 steps) on 16 vCPUs, summing to 3.5 min.", "Our DFT code, r²SCAN+rVV10 single point with band energies, 5 runs (11 atoms, 180 k-points, spin-polarised): from 32 s (bands at 16 k-points) to 88 s (bands at 30 k-points) on 16 vCPUs (Intel Xeon), summing to 4.3 min.", "Our DFT code, r²SCAN+rVV10 single point with density of states (11 atoms, 36 k-points, 288-point k-mesh for the density of states, spin-polarised): 97 s on 16 vCPUs (Intel Xeon).", "Our DFT code, r²SCAN+rVV10+SOC single point with density of states (11 atoms, 36 k-points, 288-point k-mesh for the density of states): 8.8 min on 16 vCPUs (Intel Xeon).", "Our DFT code, r²SCAN+rVV10+SOC single point with band energies (11 atoms, 36 k-points, bands at 19 k-points): 51 s on 16 vCPUs (Intel Xeon).", "Together these used 6.1 vCPU-hours."]}}